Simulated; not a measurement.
{"formula": "Cs3Pr2NdSe6", "space_group": "C2/m", "property": "refractive index and optical absorption", "method": {"name": "r²SCAN+rVV10 by independent particles, moved to HSE06's gap, without excitons, local fields, phonons or spin–orbit coupling", "program": "our DFT code", "known_error": "We have no test with 4f electrons held in the core, and in our tests on 54 other crystals with direct gaps over 1.2 eV, it missed the refractive index measured below the gap by 3% on average."}, "notes": ["The 4f electrons of Pr and Nd are held in the core, so every transition from or to them is missing, and the real crystal can absorb light below these onsets.", "The onsets share the error of HSE06's gap. In our tests on six semiconductors with 4f electrons in the core, HSE06's gap was narrower than the measured one, mostly an edge of absorption, by 0.35 eV on average and by up to 0.6.", "Coordinates of k are in the reciprocal axes of the conventional cell.", "The remaining notes are on the crystal's structure and ground state.", "Pr and Nd are calculated as trivalent, with their 4f electrons held in the core, so those moments and levels are left out. Their PAW files are pslibrary's, regenerated with an added f projector that was set by agreement with VASP.", "The gap in r²SCAN+rVV10 is usually too narrow, but the 4f levels that are left out, above all Pr's and Tb's, can really lie inside a wide gap, and make the real one narrower still."], "values": {"refractive_index_at_long_wavelengths": 2.28, "electronic_permittivity": 5.22, "refractive_index_at_589_nm": 2.45, "refractive_index_at_589_nm_by_polarisation": {"perpendicular to the ab plane": 2.36, "along a": 2.49, "along b": 2.49}, "birefringence_at_long_wavelengths": 0.094, "birefringence_at_589_nm": 0.135, "abbe_number": 9.2, "onset_of_direct_absorption_at_1_per_μm_eV": 3.07, "onset_above_band_gap_eV": 0.5, "onset_of_direct_absorption_at_10_per_μm_eV": 3.2, "direct_absorption_at_589_nm_per_μm": 0, "efficiency_of_an_ideal_solar_cell_0.5_μm_thick_by_direct_absorption_percent": 3.1}, "structure": {"cell": {"a": 7.574, "b": 13.119, "c": 8.719, "beta": 106.83}, "sites": [["Cs", "2a", 0, 0, 0], ["Cs", "4g", 0, 0.3329, 0], ["Pr", "4h", 0, 0.1666, 0.5], ["Nd", "2d", 0, 0.5, 0.5], ["Se", "4i", 0.2331, 0, 0.6935], ["Se", "8j", 0.2301, 0.3343, 0.6932]], "relaxed_in": "r²SCAN+rVV10", "starting_structure": "a calculated one from the Alexandria database"}, "ground_state": {"method": "r²SCAN+rVV10", "program": "our DFT code", "energy_above_hull_meV_per_atom": 2, "magnetic_order_without_4f_moments": "none"}, "notes_on_the_results": {"notes": ["Every transition is moved up by 0.51 eV, which makes the least direct gap 2.93 eV, as in HSE06. The band gap in HSE06 is 2.57 eV, and without phonons nothing is absorbed between the two.", "The transition across r²SCAN+rVV10's least direct gap, at a point near k = (0.49, 0.34, −0.49), is forbidden or nearly so: its Kane energy 2|p|²/m is under 0.01 eV. The first transition at that point whose mean Kane energy is 1 eV or more lies 0.23 eV higher.", "Up to 10 eV, the mean ε₂, smoothed by 0.1 eV, has peaks of 6.9 at 3.9 eV and 9.5 at 6.8 eV.", "Sunlight (AM1.5G) offers 5.3 mA/cm² above the band gap of 2.57 eV, of which a film 500 nm thick on a mirror, with no reflection at its front, absorbs 1.5 by direct transitions. With only the radiative loss of a perfect absorber with that gap, a film's efficiency would be 3.1%. With so indirect a gap a real film also absorbs with a phonon's help, as silicon does, and could be far more efficient."]}, "run_times": {"this_property": ["Our DFT code, HSE06 single point with band energies (12 atoms, 3×3×3 k-mesh, bands at 7 k-points): 5.9 min on 16 vCPUs (Intel Xeon).", "Our DFT code, r²SCAN+rVV10 single point with independent-particle optics (12 atoms, 45 k-points, 164 bands, k·p interpolation between the k-points): 4.7 min on 4 vCPUs (Intel Xeon).", "Our DFT code, r²SCAN+rVV10 single point with independent-particle optics (12 atoms, 45 k-points, 1 k-point for the optics, 40 empty bands): 85 s on 4 vCPUs (Intel Xeon).", "Together these used 2.0 vCPU-hours."]}}